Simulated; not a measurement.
{"formula": "Ni2Mn3O8", "space_group": "C2/m", "property": "phonon spectrum", "method": {"name": "harmonic phonons by finite displacements in r²SCAN+U", "program": "The DFT code for the forces and phonopy 4.13 for the interpolation, with our own scripts for the force constants and sums", "known_error": "In our tests of r²SCAN on magnetic insulators, mostly with a U, the highest optical frequency at Γ, without any longitudinal shift, was typically 1% from the measured one and at worst 35% (17 crystals), and the entropy, which lacks the spins' part, up to 22% too low (4)."}, "notes": ["The force constants are from frozen waves at 6 distinct wavevectors, on a superlattice that is at least 9 Å across.", "The LO–TO splitting is from Born charges and ε∞ found by perturbation theory with PBEsol+U, on the crystal as relaxed in PBEsol+U, with a U of 3.9 eV on Mn and 6.2 eV on Ni, so the longitudinal modes and the highest frequency are less sure than the rest.", "The optical frequencies at Γ are without the shift of the longitudinal modes.", "On a superlattice under 10 Å across the displacements may be off by 5% or more, since it has few of the long waves on which they rest.", "The sums over the modes are given whether or not the crystal survives to each temperature, and leave out anharmonicity, thermal expansion and the spins' part.", "The forces are those of its calculated ferrimagnetic order at 0 K.", "An instability between the calculated wavevectors could be missed, as could a weak one to a uniform strain.", "The Debye temperature is that of a Debye spectrum with the same mean frequency, and can lie far from the usual one, which rests on the sound waves.", "The dispersion's lines are in the reciprocal axes of the conventional cell, and run from Γ up to the wave that doubles the primitive cell. A point with * is interpolated, which is least sure for the lowest branches, and can make a real mode imaginary. At ζ = 0 the longitudinal modes have their shift for that direction. On a superlattice under 10 Å across, a low mode with * can be off by half or more, as one was in our test of HfVGe.", "Wavevectors q are in the reciprocal axes of the conventional cell.", "The remaining notes are on the crystal's structure and ground state.", "In our tests on oxides, the gap in r²SCAN with a U missed measured ones by 0.5 eV on average, and was about as often too wide as too narrow.", "r²SCAN+U can choose the wrong magnetic order, or give one to a crystal that really has none."], "structure": {"cell": {"a": 9.403, "b": 5.69, "c": 4.875, "beta": 96.67}, "sites": [["Ni", "4i", 0.29, 0, 0.9431], ["Mn", "2a", 0, 0, 0], ["Mn", "4h", 0, 0.2563, 0.5], ["O", "4i", 0.1034, 0, 0.3501], ["O", "4i", 0.3916, 0, 0.617], ["O", "8j", 0.117, 0.2289, 0.8498]], "relaxed_in": "r²SCAN+U (U = 2.4 eV on Ni and 1.7 eV on Mn)", "starting_structure": "a calculated one, made by putting other elements into a structure from the Materials Project or the Crystallography Open Database and relaxing it with the learned potential PET-OMat"}, "values": {"has_imaginary_modes": false, "highest_frequency_cm-1": 736, "optical_frequencies_at_gamma_cm-1": [183, 204, 207, 212, 218, 223, 255, 288, 309, 314, 324, 358, 362, 406, 411, 439, 452, 456, 459, 472, 483, 492, 505, 506, 527, 530, 576, 577, 603, 605, 614, 615, 638, 665, 681, 717], "highest_longitudinal_frequency_at_gamma_cm-1": 723, "frequencies_at_zone_boundary_cm-1": {"q = (1, 0, 0)": [57, 98, 155, 170, 178, 192, 211, 226, 237, 247, 259, 303, 317, 327, 361, 376, 398, 404, 438, 441, 464, 470, 475, 482, 485, 497, 509, 527, 527, 565, 587, 605, 605, 607, 627, 663, 669, 724, 725], "q = (1, 0, 1/2)": [108, 140, 164, 177, 183, 184, 197, 224, 230, 243, 248, 298, 299, 331, 358, 362, 388, 410, 428, 435, 462, 466, 473, 483, 495, 498, 531, 540, 545, 568, 580, 597, 620, 623, 629, 668, 671, 693, 735], "q = (1/2, 1/2, 0)": [122, 134, 137, 152, 165, 199, 224, 228, 237, 250, 283, 289, 307, 315, 372, 388, 391, 398, 431, 438, 449, 459, 474, 485, 504, 506, 516, 535, 557, 574, 592, 613, 619, 642, 642, 660, 667, 689, 716], "q = (0, 0, 1/2)": [127, 134, 138, 165, 181, 183, 210, 210, 236, 270, 275, 296, 298, 333, 340, 354, 388, 418, 440, 444, 447, 456, 468, 487, 497, 504, 530, 537, 554, 571, 583, 589, 607, 626, 638, 669, 669, 716, 725], "q = (1/2, 1/2, 1/2)": [133, 155, 163, 168, 178, 216, 217, 221, 223, 242, 273, 290, 323, 341, 356, 357, 372, 379, 436, 443, 452, 471, 477, 485, 492, 515, 531, 534, 553, 564, 577, 597, 612, 631, 641, 663, 681, 703, 712]}, "dispersion_cm-1": {"(ζ, 0, 0)": {"ζ = 0": [0, 0, 0, 183, 204, 207, 216, 218, 232, 255, 309, 312, 314, 324, 358, 362, 406, 411, 439, 452, 459, 463, 472, 492, 493, 505, 506, 527, 540, 576, 577, 603, 614, 615, 617, 652, 665, 711, 717], "ζ = 1/2*": [45, 57, 118, 174, 184, 190, 217, 222, 240, 253, 285, 307, 321, 325, 360, 366, 401, 407, 438, 448, 462, 469, 471, 486, 489, 501, 509, 527, 534, 569, 584, 606, 607, 611, 620, 660, 666, 717, 723], "ζ = 1": [57, 98, 155, 170, 178, 192, 211, 226, 237, 247, 259, 303, 317, 327, 361, 376, 398, 404, 438, 441, 464, 470, 475, 482, 485, 497, 509, 527, 527, 565, 587, 605, 605, 607, 627, 663, 669, 724, 725]}, "(0, ζ, 0)": {"ζ = 0": [0, 0, 0, 183, 204, 207, 212, 218, 223, 255, 288, 311, 314, 324, 358, 362, 406, 411, 439, 452, 456, 459, 483, 489, 492, 505, 527, 531, 555, 577, 603, 605, 608, 615, 638, 665, 681, 689, 717], "ζ = 1/2*": [104, 130, 136, 171, 175, 188, 216, 223, 247, 262, 276, 289, 303, 316, 372, 389, 391, 400, 431, 440, 448, 458, 475, 488, 499, 509, 515, 533, 558, 579, 587, 609, 628, 639, 642, 654, 676, 687, 715], "ζ = 1": [57, 98, 155, 170, 178, 192, 211, 226, 237, 247, 259, 303, 317, 327, 361, 376, 398, 404, 438, 441, 464, 470, 475, 482, 485, 497, 509, 527, 527, 565, 587, 605, 605, 607, 627, 663, 669, 724, 725]}, "(0, 0, ζ)": {"ζ = 0": [0, 0, 0, 183, 204, 207, 214, 218, 223, 255, 291, 309, 314, 324, 358, 368, 406, 421, 439, 452, 459, 464, 472, 492, 498, 505, 506, 527, 576, 577, 578, 603, 614, 615, 627, 665, 671, 707, 717], "ζ = 1/4*": [61, 79, 128, 180, 189, 191, 213, 226, 236, 246, 273, 281, 325, 341, 354, 360, 403, 413, 439, 447, 450, 468, 468, 486, 490, 506, 522, 532, 564, 579, 582, 582, 616, 627, 632, 666, 670, 711, 722], "ζ = 1/2": [127, 134, 138, 165, 181, 183, 210, 210, 236, 270, 275, 296, 298, 333, 340, 354, 388, 418, 440, 444, 447, 456, 468, 487, 497, 504, 530, 537, 554, 571, 583, 589, 607, 626, 638, 669, 669, 716, 725]}}, "density_of_states": {"bin_width_cm-1": 40, "percent_of_modes": [0, 1, 2, 4, 8, 8, 6, 5, 4, 7, 5, 10, 8, 7, 7, 7, 6, 4, 1]}, "mean_frequency_cm-1": 418, "mean_frequency_by_element_cm-1": {"Ni": 221, "Mn": 347, "O": 494}, "debye_temperature_of_the_mean_frequency_K": 802, "widest_gap_cm-1": 0, "zero_point_energy_meV_per_atom": 77.8, "vibrational_free_energy_meV_per_atom": {"50 K": 78, "100 K": 77, "200 K": 71, "298 K": 60, "600 K": -10, "1000 K": -157}, "vibrational_entropy_J_per_K_mol_atoms": {"50 K": 0.4, "100 K": 2.4, "200 K": 8.5, "298 K": 14.6, "600 K": 29.0, "1000 K": 41.0}, "isochoric_heat_capacity_J_per_K_mol_atoms": {"50 K": 1.3, "100 K": 5.1, "200 K": 12.9, "298 K": 17.7, "600 K": 22.7, "1000 K": 24.1}, "isochoric_specific_heat_at_298_K_J_per_g_K": 0.56, "mean_on_site_force_constant_N_per_m": {"Ni": 197, "Mn": 476, "O": 250}, "rms_displacement_along_one_axis_at_298_K_Å": {"Ni": 0.066, "Mn": 0.056, "O": 0.068}, "rms_displacement_along_one_axis_at_0_K_Å": {"Ni": 0.039, "Mn": 0.034, "O": 0.05}, "rms_displacement_by_axis_at_298_K_Å": {"Ni": {"a": 0.067, "b": 0.06, "c": 0.071}, "Mn": {"a": 0.063, "b": 0.052, "c": 0.053}, "O": {"a": 0.072, "b": 0.064, "c": 0.068}}}, "ground_state": {"method": "r²SCAN+U", "program": "dft", "energy_above_hull_meV_per_atom": 29, "magnetic_order": "ferrimagnetic"}, "notes_on_the_results": {"notes": ["The zone's boundary is listed only where a wave doubles the cell. The softest mode there has 44% of its kinetic energy on Mn, 30% on O and 26% on Ni, and moves the atoms mostly along c. O moves furthest.", "The spectrum has no gap wider than 6 cm⁻¹."]}, "run_times": {"this_property": ["r²SCAN+U single point, 106 runs (spin-polarised): from 14 s (13 atoms, 240 k-points) to 3.4 min (26 atoms, 120 k-points) on 16 vCPUs, summing to 2.1 h.", "PBEsol+U single point, 2 runs (13 atoms, spin-polarised): 14 s (72 k-points) and 32 s (288 k-points) on 4 vCPUs (Intel Xeon).", "PBEsol+U relaxation (13 atoms, 72 k-points, spin-polarised, 6 steps): 9 s on 16 vCPUs (Intel Xeon).", "PBEsol+U single point with band energies, 3 runs (13 atoms, 288 k-points, spin-polarised): from 13 s (bands at 133 k-points) to 17 s (bands at 30 k-points) on 16 vCPUs (Intel Xeon), summing to 45 s.", "PBEsol+U DFPT permittivity and Born charges with their ground state (13 atoms, 135 k-points, further k-points of its own for the field's response, spin-polarised): 93 s on 16 vCPUs (Intel Xeon).", "phonopy, phonon spectrum and thermal properties from given force constants (13 atoms): 4 s on 4 vCPUs (AMD EPYC).", "phonopy, phonon density of states from given force constants (13 atoms): 3 s on 4 vCPUs (AMD EPYC).", "phonopy, phonon dispersion from given force constants (13 atoms): 1 s on 4 vCPUs (AMD EPYC).", "Together these used 35 vCPU-hours."]}}